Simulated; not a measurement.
{"formula": "RbTlTe5", "space_group": "Cm", "property": "electric field gradients and quadrupole couplings", "method": {"name": "r²SCAN+rVV10", "program": "dft", "known_error": "In our tests on 74 crystals, 83 quadrupole couplings of various elements lay typically 10% from the measured ones, and within 25% four times in five, though small ones can be far off."}, "notes": ["The gradients are for atoms at rest. Vzz is the tensor's principal value of largest size. A coupling is the size of eQVzz/h, for the isotope's tabulated quadrupole moment Q (Stone, IAEA, INDC(NDS)-0833, 2021). A site's number counts its element's sites in the structure's order.", "Spin–orbit coupling is left out, which can move the gradients at and beside Tl and Te. In our tests it moved some heavy elements' by next to nothing, and Bi's in Bi₂Se₃ by over half.", "We haven't compared a gradient at Tl with measurement, so the known error doesn't cover it.", "The remaining notes are on the crystal's structure and ground state.", "The ground state's two gaps alone don't show whether spin–orbit coupling has inverted the bands."], "caution": "Some of these results are doubtful; see the notes after them.", "structure": {"cell": {"a": 11.394, "b": 8.945, "c": 5.651, "beta": 116.57}, "sites": [["Rb", "2a", 0, 0, 0], ["Tl", "2a", 0.3806, 0, 0.7112], ["Te", "2a", 0.6846, 0, 0.3397], ["Te", "4b", 0.0832, 0.2588, 0.5833], ["Te", "4b", 0.278, 0.249, 0.1097]], "relaxed_in": "r²SCAN+rVV10", "starting_structure": "a calculated one from the Open Quantum Materials Database"}, "values": {"sites": {"Rb": {"Vzz_1e21_V_per_m2": -1.84, "asymmetry": 0.24, "Vzz_axis": "along a", "isotope": "87Rb", "quadrupole_coupling_size_MHz": 5.93, "highest_NQR_line_MHz": 2.99}, "Tl": {"Vzz_1e21_V_per_m2": -7.4, "asymmetry": 0.96}, "Te1": {"Vzz_1e21_V_per_m2": -88.4, "asymmetry": 0.02}, "Te2": {"Vzz_1e21_V_per_m2": 58.6, "asymmetry": 0.74}, "Te3": {"Vzz_1e21_V_per_m2": -62.0, "asymmetry": 0.89}}}, "ground_state": {"method": "r²SCAN+rVV10", "program": "dft", "energy_above_hull_meV_per_atom": 9, "magnetic_order": "none"}, "notes_on_the_results": {"notes": ["Where the asymmetry is near 1, Vzz's sign and axis say little.", "The remaining notes are on the crystal's structure and ground state.", "In r²SCAN+rVV10, a gap as narrow as this crystal's is often half the real one, or less."]}, "run_times": {"this_property": ["r²SCAN+rVV10 single point with electric field gradients (7 atoms, 175 k-points): 50 s on 4 vCPUs (Intel Xeon)."]}}